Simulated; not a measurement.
{"formula": "LiTl2SrBr5", "space_group": "Cmc2_1", "property": "spin–orbit splittings at the band edges", "method": {"name": "r²SCAN with spin–orbit coupling", "program": "dft", "known_error": "In our tests on 11 semiconductors with no atom heavier than tellurium, r²SCAN's split-off energies were typically 5% under the measured ones (in Carrier and Wei, arXiv:cond-mat/0403409), while its gaps are usually too narrow, and its spin splittings have had only one test against measurement (Sakano et al., arXiv:1205.3005)."}, "notes": ["The bands, and so the gap, were made self-consistent with spin–orbit coupling, with no atom moved.", "Coordinates of k are in the reciprocal axes of the conventional cell.", "The remaining notes are on the crystal's structure and ground state.", "Without spin–orbit coupling, the gap in r²SCAN+rVV10 of a halide of Tl or Pb is typically about 10% too narrow.", "With spin–orbit coupling a gap in r²SCAN+rVV10 is usually too narrow, so it needn't be nearer the real one than the gap without."], "values": {"r²SCAN_gap_without_the_coupling_eV": 3.46, "r²SCAN_gap_with_the_coupling_eV": 3.15, "valence_top_at": "near k = (0, 0.33, 0)", "conduction_bottom_at": "near k = (0, 0.83, 0)", "valence_spin_splitting_meV": 18, "valence_spin_splitting_coefficient_α_eV_Å": 0.1, "conduction_spin_splitting_meV": 44, "conduction_spin_splitting_coefficient_α_eV_Å": 0.39}, "structure": {"cell": {"a": 4.495, "b": 18.766, "c": 13.443}, "sites": [["Li", "4a", 0, 0.0448, 0], ["Tl", "4a", 0, 0.3764, 0.0995], ["Tl", "4a", 0, 0.3974, 0.7453], ["Sr", "4a", 0, 0.2992, 0.4041], ["Br", "4a", 0, 0.0095, 0.6661], ["Br", "4a", 0, 0.1398, 0.4198], ["Br", "4a", 0, 0.1827, 0.0557], ["Br", "4a", 0, 0.2113, 0.7539], ["Br", "4a", 0, 0.4619, 0.4124]], "relaxed_in": "r²SCAN+rVV10", "starting_structure": "a calculated one from the Alexandria database"}, "ground_state": {"method": "r²SCAN+rVV10", "program": "dft", "energy_above_hull_meV_per_atom": 25, "magnetic_order": "none"}, "notes_on_the_results": {"notes": ["Without the coupling, neither edge is a threefold level that lies clear of the other bands, so no split-off energy is given.", "Spins at the valence edge: the band's two branches lie 18 meV apart. The edge lies 0.112 Å⁻¹ from Γ, where time reversal makes them meet, and 3.2 meV higher than the band there. Near Γ they part by 2αk, with a linear coefficient α of 0.10 eV Å along [0 1 0], under 0.05 along [1 0 0], and next to nothing at right angles to both. The spins circle round the point at right angles to k, in Rashba's pattern. Their component along any one axis makes up at most 80% of their squared length, with each direction of k weighted by its splitting squared. Rashba's pattern makes up 90% of the spins' squared length, with the same weights.", "Spins at the conduction edge: the band's two branches lie 44 meV apart. The edge lies 0.056 Å⁻¹ from the zone-boundary point k = (0, 1, 0), where time reversal makes them meet, and 8.9 meV lower than the band there. Near that point they part by 2αk, with a linear coefficient α of 0.39 eV Å along [0 1 0], 0.20 along [1 0 0], and next to nothing at right angles to both. The spins circle round the point at right angles to k, in Rashba's pattern. Their component along any one axis makes up at most 83% of their squared length, with each direction of k weighted by its splitting squared. But the spin–orbit field that splits the branches keeps less to one axis than the spins do, since they follow it more fully along some axes than along others. The field's share, which is the largest α² over the sum of α² along α's three principal axes, is 80%, and counts as the overall share. Rashba's pattern makes up 87% of the spins' squared length, with the same weights."]}, "run_times": {"this_property": ["r²SCAN single point, 2 runs (18 atoms): 22 s (20 k-points) and 46 s (80 k-points) on 4 vCPUs (Intel Xeon).", "r²SCAN single point with band energies (18 atoms, 20 k-points, bands at 54 k-points): 12 s on 16 vCPUs (AMD EPYC).", "r²SCAN single point with band energies (18 atoms, 20 k-points, bands at 10 k-points): 31 s on 4 vCPUs (Intel Xeon).", "r²SCAN+SOC single point with band energies (18 atoms, 20 k-points, with a search for the band edges over many further k-points): 2.0 min on 16 vCPUs (Intel Xeon).", "Together these used 43 vCPU-minutes."]}}